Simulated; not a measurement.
{"fragment": "RuO", "formula": "RuO", "covered_by": "I*, 6 in the cell, or 5.9 a nm²", "face": "Ru(0001)", "about": "Part of a network of reactions for the thermal atomic layer deposition of Ru on itself. The slab was cut from the crystal at rev-vdW-DF2's lattice (a = 2.711, c = 4.276 Å), and is 6.4 Å thick, with its lowest 50% of atoms held. In rev-vdW-DF2's tests of this slab with Cl, CO and an adatom, a finer k-mesh than the energies' moved an energy of adsorption by up to 0.01 eV (0.5%), a wider cell (where the site was the same) by 0.01 eV (0.6%), and more held layers by 0.07 eV (3.3%), where the percentages are of those energies' mean size.", "method": "Plane-wave PAW DFT in our DFT code. rev-vdW-DF2 made the structures and vibrations, from starts that learned potentials proposed, and r²SCAN+rVV10, optB88-vdW and RPBE are single points on those structures. optB88-vdW is close kin to rev-vdW-DF2, so their agreement shows little. RPBE has no dispersion, so it binds large fragments too weakly, to the slab and to each other. A star marks what is adsorbed. Energies are electronic, with no zero-point energy unless they say so. PET-MAD ran with D3 dispersion. The slab is Ru64, with its lowest 32 atoms held, in a cell of 1.02 nm² by 22.5 Å, with a dipole correction. Its k-mesh is 2×2 shifted for structures and 3×3 shifted for energies, which are extrapolated from a Gaussian smearing of 0.2 eV. Each energy had a search for lower electronic states. rev-vdW-DF2's also tested for a magnet, and the other methods have spin only where it found one. In a bond or a structure the slab's atoms are marked (s) and the layer's (l), and z is from the slab's highest atom under the layer alone. Atoms count as bonded within 1.22 times the sum of their covalent radii plus 0.1 Å, and hollows of different stacking aren't told apart. Wavenumbers are with the slab held still, so by the reduced mass the stretch of a bond to one of its atoms is too low, by up to about half where that atom is much the lighter. The layer is held still too, so the stretch of a heavy atom's bond to one of its light atoms can be several times too low. The layer's copies are spectators, and whatever the equation names is added to them. Every structure has that same count, which stay whole on the slab but are arranged anew, and its energy is taken against the layer alone, as its own search arranged it, which needn't be the lowest way. What is added can squeeze the spectators into the rest of a small cell, which can cost more than on a wide face at this coverage. Only a metal atom that is added, bare or in a complex, may bond to spectators, and not if one of its ligands is their like. Any other bond to one counts as another species, and so as another step. Whether such a layer would form, or last at a process's temperature, isn't tested here.", "the_layer_alone_in_rev-vdW-DF2": {"copies_by_their_bonds": {"I to 3 Ru": 6}}, "known_errors": ["Against 9 binding energies of H, O and small molecules on Ru, Rh and Ir, derived from measurements, the mean absolute error was 0.33 eV (29% of the mean size) in rev-vdW-DF2, 0.49 (43%) in r²SCAN+rVV10, 0.33 (29%) in optB88-vdW and 0.29 (25%) in RPBE. In rev-vdW-DF2, all of them were too strong. RPBE's error is mostly that of NH₃ and two alkanes, which it binds too weakly or not at all. In rev-vdW-DF2, 7 differences between them of over 0.2 eV (0.61 on average) were 25% off, and 100% had the right sign. So rev-vdW-DF2 missed our pass mark (0.2 eV and 25%, with differences under 50% off and 85% right in sign). Trends between faces are barely tested. No measured case had a halogen, a precursor or a large ligand, or was on Mo or a compound.", "In all 26 whole reactions that were checked against tabulated enthalpies (of metal halides, carbonyls and RuO₄), all four methods put the way from the gaseous precursor to the film too far uphill, by a mean 1.6 to 1.9 eV a molecule (47% to 57% of the mean size). Their spread doesn't show this error, and how it's shared among the steps is unknown.", "That check is of clean faces. Among spectators only two values were checked, water's binding among O on Ru and CO's barrier to burning among O on Rh (with 0.44 of a layer, against the measured 0.5), and the mean absolute error was 0.18 eV (20% of the mean size) in rev-vdW-DF2, 0.33 (37%) in r²SCAN+rVV10, 0.18 (21%) in optB88-vdW and 0.27 (30%) in RPBE. These are too few for a pass.", "A lower arrangement may exist. A fragment that is no step's reactant has seldom had such a start.", "Of 161 random states and tops on covered faces, a search twice as long from another seed found one lower by over 0.1 eV for 29 (18%), by 1.12 eV at most, and only a higher one for 25. It found one for 1 of the 2 that had none.", "In 14 random cases with no spin in the narrower cells, VASP's r²SCAN+rVV10 gave the saddles' heights over their two ends within 0.008 eV of this program's on average (1.0% of their mean size), and 0.04 eV at worst."], "search": "The learned potential PET-MAD relaxed 56 starts, and then 32 changes to the lowest. Another learned potential relaxed the lowest again. DFT relaxed 5 of the proposed structures.", "reaction": "Ru(solid) + H2O(g) → RuO* + H2(g)", "its_energy_eV": {"covered": {"rev-vdW-DF2": 1.47, "r²SCAN+rVV10": 1.5, "optB88-vdW": 1.3, "RPBE": 1.84, "range": "0.54 eV, 35% of their mean size (0.20 eV without RPBE)", "signs": "agree"}, "clean": {"rev-vdW-DF2": 1.22, "r²SCAN+rVV10": 1.3, "optB88-vdW": 1.08, "RPBE": 1.2}}, "rise_from_the_clean_face_eV": {"rev-vdW-DF2": 0.25, "r²SCAN+rVV10": 0.2, "optB88-vdW": 0.22, "RPBE": 0.64, "range": "0.44 eV, 134% of their mean size (0.05 eV without RPBE)", "signs": "agree"}, "in_rev-vdW-DF2": {"bonded": "Ru to 3 Ru; O to 1 Ru; Ru to a spectator's I", "bonded_on_the_clean_face": "Ru to 3 Ru", "bonds_to_the_slab_Å": {"Ru1–Ru(s)": [2.29, 2.52, 2.74], "O2–Ru(s)": [1.95]}, "own_bonds_Å": {"Ru1–O2": 1.86}, "bader_charge_e": -0.35, "bader_charges_e": {"Ru1": 0.46, "O2": -0.81}, "work_function_eV": {"the_layer_alone": 4.43, "with_it": 4.57}, "wavenumbers_cm-1": "96 138 159 212 403 609", "to_the_nearest_spectators_Å": ["Ru1–I(l) 2.69", "O2–I(l) 3.29", "Ru1–I(l) 3.41"], "structure_Å": "Ru1 0.00 0.00 1.86; O2 0.16 1.85 2.01; Ru(s) -1.24 -0.38 -0.03; Ru(s) 1.72 -0.38 0.06; Ru(s) 0.26 2.06 0.07; I(l) -0.06 -2.53 2.75; I(l) -2.43 3.86 2.22; I(l) -3.32 0.13 2.60"}, "run_times": ["a search for a fragment's layers with the learned potential PET-MAD (74 atoms): 681 s on 16 vCPUs (AMD EPYC).", "anneals by molecular dynamics, and relaxations with a learned potential, and not DFT (70 atoms): 118 s on one shared H100.", "relaxations with a learned potential, and not DFT, 2 runs (70 to 72 atoms): 1 to 3 s each on one shared H100.", "rev-vdW-DF2 relaxation of a slab in our DFT code, 9 runs (70 to 72 atoms): 32 to 393 s each on 16 vCPUs (AMD EPYC, Intel Xeon).", "rev-vdW-DF2 single point on a slab in our DFT code, with a search for lower electronic states, 3 runs (70 to 72 atoms): 19 to 281 s each on 16 vCPUs (AMD EPYC).", "a search for a fragment's poses with the learned potential PET-MAD (66 atoms): 74 s on 16 vCPUs (AMD EPYC).", "a search for a fragment's poses among spectators with the learned potential PET-MAD (72 atoms): 204 s on 16 vCPUs (AMD EPYC).", "r²SCAN+rVV10 single point on a slab in our DFT code, with a search for lower electronic states, 2 runs (70 to 72 atoms): 115 to 485 s each on 16 vCPUs (AMD EPYC, Intel Xeon).", "optB88-vdW single point on a slab in our DFT code, with a search for lower electronic states, 2 runs (70 to 72 atoms): 55 to 107 s each on 16 vCPUs (AMD EPYC, Intel Xeon).", "RPBE single point on a slab in our DFT code, with a search for lower electronic states, 2 runs (70 to 72 atoms): 43 to 63 s each on 16 vCPUs (AMD EPYC, Intel Xeon).", "rev-vdW-DF2 force constants of an adsorbate by finite differences in our DFT code (72 atoms): 620 s on 16 vCPUs (Intel Xeon)."]}